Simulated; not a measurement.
{"formula": "Y11Ir4In9", "space_group": "Cmmm", "property": "orbital make-up of the electronic states", "method": {"name": "r²SCAN, with Löwdin's projections of the states", "program": "our DFT code", "known_error": "In our tests on 61 crystals, our DFT code and VASP agreed within 0.05 eV on a centre and 1 point on a share nine times in ten, but another choice of orbitals often changes a share by 10 to 60% of itself, and typically moves a centre by 0.1 eV, or by 0.3 for an early metal's d and 0.7 for a metal's p."}, "notes": ["Our DFT code projects the states on free atoms' orbitals, made orthogonal by Löwdin's method, and our own script averages over energy, so counts and shares are approximate.", "A shell's centre is the mean energy of the middle 80% of its filled states, over all its element's atoms, and its marks are the means around their 10% and 90% points. Its count includes its share of the bonds, so a formally empty shell has one too.", "Energies are from the Fermi level, and states are counted down to −12 eV, or −17 for Y 4d, In 5s and In 5p. A shell may have gaps between its marks, so its centre is a mean and needn't be a level. Weight in a distant band can pull a mark far out, and the centre too.", "Densities of states are of both spins, and are converged to about 5%, except beside narrow peaks and in dips. Those at the Fermi level are averaged over about 0.1 eV, so beside a steep edge they take in its tail.", "The rest of the states lies in shells that aren't named, such as most elements' outer s, or in no orbital, as between the atoms. Most metals' empty p shells aren't projected on, so their neighbours' counts and shares take in part of that weight.", "The d shell of Y is wide enough to take in part of the neighbours' states, so its weight in the filled states and at the Fermi level can be too high.", "These states are calculated without spin–orbit coupling, which would split In 5p and Ir 5d."], "structure": {"cell": {"a": 14.545, "b": 21.767, "c": 3.693}, "sites": [["Y", "2a", 0, 0, 0], ["Y", "4g", 0.3118, 0, 0], ["Y", "4i", 0, 0.1633, 0], ["Y", "4i", 0, 0.3753, 0], ["Y", "8p", 0.2463, 0.1689, 0], ["Ir", "8q", 0.1541, 0.3982, 0.5], ["In", "2c", 0.5, 0, 0.5], ["In", "8q", 0.1041, 0.2645, 0.5], ["In", "8q", 0.1464, 0.0709, 0.5]], "relaxed_in": "r²SCAN", "starting_structure": "a calculated one from the Alexandria database"}, "values": {"filled_shells": {"Y 4d": {"electrons_per_atom": 2.1, "centre_eV": -2.19, "lower_mark_eV": -5.2, "upper_mark_eV": -0.4}, "Ir 5d": {"electrons_per_atom": 8.1, "centre_eV": -2.42, "lower_mark_eV": -3.4, "upper_mark_eV": -1.2}, "In 5s": {"electrons_per_atom": 1.1, "centre_eV": -5.85, "lower_mark_eV": -7.4, "upper_mark_eV": -2.7}, "In 5p": {"electrons_per_atom": 2.3, "centre_eV": -2.23, "lower_mark_eV": -5.2, "upper_mark_eV": -0.5}}, "states_at_the_fermi_level_per_eV_per_atom": 0.51, "mean_states_per_eV_per_atom_in_ranges_from_the_fermi_level": {"−1.5 to 0 eV": 0.64, "−0.3 to 0 eV": 0.49, "0 to 0.3 eV": 0.51, "0 to 1.5 eV": 0.53}, "shares_at_the_fermi_level_percent": {"Y 4d": 55, "In 5p": 24, "Ir 5d": 11, "In 5s": 2, "the rest": 8}, "states_at_the_fermi_level_per_eV_per_atom_of_its_element": {"Y 4d": 0.61, "Ir 5d": 0.35, "In 5s": 0.026, "In 5p": 0.33}}, "ground_state": {"method": "r²SCAN", "program": "our DFT code", "energy_above_hull_meV_per_atom": 0, "magnetic_order": "none"}, "notes_on_the_results": {"notes": ["Within 1.5 eV of the Fermi level the density of states, per eV and atom and averaged over about 0.1 eV, is highest (0.76) at −1.10 eV. Within 1.5 eV of the Fermi level it is lowest (0.46) at −0.15 eV."]}, "run_times": {"this_property": ["Our DFT code, r²SCAN single point with density of states (24 atoms, 90 k-points, 648-point k-mesh for the density of states): 64 s on 16 vCPUs (AMD EPYC)."]}}